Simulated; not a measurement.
{"formula": "SrBiO3", "space_group": "P2_1/c", "property": "thermal expansion", "method": {"name": "the quasi-harmonic approximation to first order (Grüneisen's relation), by finite displacements in r²SCAN", "program": "The DFT code for the forces and stresses, with our own scripts for the phonons and their sums", "known_error": "In our test of r²SCAN on 31 insulators without moments, mostly simple and all bonded in three dimensions, the mean coefficient near 300 K was typically 9% from the measured one, and nine in ten were within 20%, while the seven whose axes were compared, all uniaxial, were typically 1 × 10⁻⁶/K off along an axis and 4 at worst, which a crystal that expands more may exceed."}, "notes": ["The phonons are frozen waves at 4 special wavevectors, in supercells of up to 40 atoms, with the crystal pulled and pushed by up to 0.8%.", "The modes and the stiffness are kept as at 0 K, so above 300 K a real crystal's coefficient usually rises further than these do.", "The full quasi-harmonic approximation, which lets the crystal soften as it swells, tends to overshoot in insulators. Here the full approximation takes each frequency as a straight line in the strain. In our test on seven cubic crystals, a fifth to a third of its rise over the first-order value came from that simplification.", "The listed modes are at the volume of 0 K, and their Grüneisen parameters are for pressure from all sides. A single mode's is less sure than a group's, above all at a low frequency.", "Left out are defects, melting and other changes of phase, and any anharmonicity beyond the modes' shift with strain.", "A mean coefficient is over the directions, and at one temperature unless a range is named. The bulk moduli are Reuss's bound. Those at 0 and 300 K are the static lattice's at those temperatures' volumes, so they have only the softening that comes from swelling. The modes are grouped by frequency, and their Grüneisen parameters are weighted by heat capacity. Those, the thermal pressures and any compliances are at the volume of 0 K with zero-point motion, and the mean coefficient is the thermal pressure over three times the modulus there.", "Wavevectors q are in the reciprocal axes of the conventional cell.", "The vibrations are calculated without spin–orbit coupling, which can shift them with such heavy atoms.", "The remaining notes are on the crystal's structure and ground state.", "With spin–orbit coupling a gap in r²SCAN is usually too narrow, so it needn't be nearer the real one than the gap without."], "caution": "Some of these results are doubtful; see the notes after them.", "values": {"mean_linear_expansion_at_300_K_1e-6_per_K": 11.0, "expansion_by_axis_at_300_K_1e-6_per_K": {"a": 15.4, "b": 3.8, "c": 16.9}, "principal_expansions_at_300_K_1e-6_per_K": [3.8, 11.5, 17.6], "mean_linear_expansion_by_temperature_1e-6_per_K": {"100 K": 6.3, "200 K": 9.6, "300 K": 11.0, "400 K": 11.6, "500 K": 11.9, "700 K": 12.2, "1000 K": 12.3, "1300 K": null}, "mean_linear_expansion_from_300_to_1000_K_1e-6_per_K": 12.0, "fully_quasi_harmonic_expansion_at_300_K_1e-6_per_K": 11.6, "mean_gruneisen_parameter_at_300_K": 1.68, "mean_frequency_by_third_of_the_modes_cm-1": {"lowest": 93, "middle": 218, "highest": 416}, "gruneisen_parameter_by_third_of_the_modes": {"lowest": 1.9, "middle": 1.5, "highest": 1.6}, "part_of_mean_expansion_by_third_of_the_modes_1e-6_per_K": {"lowest": 4.6, "middle": 3.4, "highest": 2.9}, "thermal_pressure_at_300_K_MPa_per_K": 3.9, "zero_point_swelling_percent_of_volume": 0.63, "volume_at_300_K_Å3_per_atom": 15.68, "density_at_300_K_g_per_cm3": 7.3, "static_bulk_modulus_GPa": 121, "bulk_modulus_at_0_K_GPa": 118, "bulk_modulus_at_300_K_GPa": 116, "heat_capacity_at_constant_pressure_at_300_K_J_per_K_mol_atoms": 22.1, "specific_heat_at_300_K_J_per_g_K": 0.321, "calculated_wavevectors": [{"at": "q = (0, 0, 1/2)", "percent_of_zone": 25.0, "modes_as_cm-1_and_gruneisen_parameter": [[45, 0.7], [45, 0.7], [50, 0.8], [50, 0.8], [67, 2.3], [67, 2.3], [85, 2.4], [85, 2.4], [97, 1.9], [97, 1.9], [104, 2.5], [104, 2.5], [113, 1.6], [113, 1.6], [120, 1.9], [120, 1.9], [127, 2.1], [127, 2.1], [136, 1.9], [136, 1.9], [145, 1.4], [145, 1.4], [168, 1.6], [168, 1.6], [175, 1.6], [175, 1.6], [181, 2.08], [181, 2.08], [208, 1.14], [208, 1.14], [211, 1.11], [211, 1.11], [240, 1.74], [240, 1.74], [258, 1.25], [258, 1.25], [270, 1.65], [270, 1.65], [296, 1.51], [296, 1.51], [329, 1.27], [329, 1.27], [343, 1.3], [343, 1.3], [344, 1.35], [344, 1.35], [368, 1.21], [368, 1.21], [419, 2.02], [419, 2.02], [428, 1.85], [428, 1.85], [442, 1.97], [442, 1.97], [473, 1.84], [473, 1.84], [530, 1.39], [530, 1.39], [545, 1.51], [545, 1.51]]}, {"at": "q = (0, 1/2, 1/2)", "percent_of_zone": 25.0, "modes_as_cm-1_and_gruneisen_parameter": [[32, 3.3], [32, 3.3], [60, 4.3], [60, 4.3], [67, 1.0], [67, 1.0], [80, 1.7], [80, 1.7], [83, 1.2], [83, 1.2], [104, 1.2], [104, 1.2], [114, 2.4], [114, 2.4], [121, 3.1], [121, 3.1], [138, 2.1], [138, 2.1], [147, 1.9], [147, 1.9], [148, 1.3], [148, 1.3], [154, 1.7], [154, 1.7], [162, 1.6], [162, 1.6], [187, 2.2], [187, 2.2], [201, 0.63], [201, 0.63], [213, 1.86], [213, 1.86], [240, 0.94], [240, 0.94], [275, 0.99], [275, 0.99], [300, 1.61], [300, 1.61], [302, 1.66], [302, 1.66], [319, 1.78], [319, 1.78], [320, 1.52], [320, 1.52], [329, 2.19], [329, 2.19], [350, 1.78], [350, 1.78], [374, 1.22], [374, 1.22], [381, 1.38], [381, 1.38], [482, 1.95], [482, 1.95], [495, 1.77], [495, 1.77], [516, 1.5], [516, 1.5], [546, 1.44], [546, 1.44]]}, {"at": "q = (1/2, 0, 0)", "percent_of_zone": 25.0, "modes_as_cm-1_and_gruneisen_parameter": [[38, 1.3], [53, -0.1], [57, 2.1], [62, 4.8], [74, 3.6], [75, 3.3], [75, -0.4], [77, 0.9], [80, 1.6], [91, 1.5], [95, 0.4], [96, 1.8], [102, 3.3], [111, 3.1], [129, 1.5], [132, 2.4], [134, 2.2], [134, 2.9], [141, 1.9], [144, 1.5], [147, 1.2], [151, 1.8], [155, 1.6], [158, 1.9], [160, 2.1], [161, 2.0], [170, 2.25], [181, 1.25], [193, 0.83], [211, 1.1], [226, 2.2], [228, 0.82], [231, 0.5], [234, 2.15], [266, 0.73], [275, 1.02], [294, 1.22], [298, 1.38], [304, 1.73], [306, 2.12], [307, 1.73], [311, 1.95], [313, 1.7], [313, 1.38], [324, 2.37], [335, 2.36], [344, 1.51], [355, 2.0], [381, 1.2], [388, 1.33], [390, 1.27], [398, 1.36], [481, 1.91], [488, 1.86], [491, 1.87], [491, 1.86], [519, 1.48], [520, 1.44], [544, 1.41], [547, 1.41]]}, {"at": "q = (1/2, 1/2, 0)", "percent_of_zone": 25.0, "modes_as_cm-1_and_gruneisen_parameter": [[60, 0.8], [60, 0.8], [65, 1.9], [65, 1.9], [70, 2.6], [70, 2.6], [78, 1.1], [78, 1.1], [82, 0.0], [82, 0.0], [91, 1.2], [91, 1.2], [99, 0.6], [99, 0.6], [106, 2.5], [106, 2.5], [123, 1.7], [123, 1.7], [133, 2.4], [133, 2.4], [137, 2.2], [137, 2.2], [158, 1.9], [158, 1.9], [172, 1.78], [172, 1.78], [183, 1.53], [183, 1.53], [220, 1.59], [220, 1.59], [237, 1.35], [237, 1.35], [243, 1.11], [243, 1.11], [267, 0.81], [267, 0.81], [279, 1.45], [279, 1.45], [290, 1.8], [290, 1.8], [312, 1.44], [312, 1.44], [320, 1.41], [320, 1.41], [360, 1.8], [360, 1.8], [381, 1.32], [381, 1.32], [401, 1.9], [401, 1.9], [418, 1.92], [418, 1.92], [433, 1.77], [433, 1.77], [483, 1.94], [483, 1.94], [538, 1.41], [538, 1.41], [555, 1.32], [555, 1.32]]}]}, "measured": ["Measured: volume 15.38 Å³/atom (diffraction)."], "structure": {"cell": {"a": 5.947, "b": 6.128, "c": 10.363, "beta": 124.94}, "sites": [["Sr", "4e", 0.2366, 0.0502, 0.7507], ["Bi", "2a", 0, 0, 0], ["Bi", "2d", 0.5, 0, 0.5], ["O", "4e", 0.1298, 0.2154, 0.4413], ["O", "4e", 0.2345, 0.6932, 0.4476], ["O", "4e", 0.3419, 0.0417, 0.2376]], "relaxed_in": "r²SCAN", "starting_structure": "a measured one from the Crystallography Open Database"}, "ground_state": {"method": "r²SCAN", "program": "dft", "energy_above_hull_meV_per_atom": 0, "magnetic_order": "none"}, "notes_on_the_results": {"notes": ["As a check, a set that samples the zone more coarsely (one special wavevector, in a supercell of 40 atoms) gives a mean coefficient of 11.3 × 10⁻⁶/K and a mean Grüneisen parameter of 1.73, both at 300 K. In one direction the two sets' coefficients differ by up to 1.7 × 10⁻⁶/K. Both sets were chosen by the learned potentials PET-OMAD and PET-MAD, which give 11.7 and 11.3 × 10⁻⁶/K for the mean coefficient at 300 K, on structures that the potentials relaxed and DFT didn't.", "By 1300 K its length in one direction has changed by over 1.7%, beyond which this first-order theory isn't trusted. At face value, and if the crystal stays solid, its mean coefficient is 12.4 × 10⁻⁶/K at 1300 K, which isn't counted as a result.", "In the coarser set of wavevectors, the Grüneisen parameters of the groups of modes differ by up to 0.12, and their mean frequencies by up to 1%.", "Modes with a negative Grüneisen parameter cancel under 1% of what the rest adds to the mean coefficient. In the coarser set that share is 0%.", "In so low a symmetry the expansion's principal directions needn't be the cell's axes. That of the lowest coefficient lies at 90° to a, 0° to b and 90° to c, and that of the highest at 36° to a, 90° to b and 19° to c. At the rate that holds at 300 K, β changes by +0.27° for each 1000 K.", "In DFT the crystal has no imaginary mode at the wavevectors that were calculated for these numbers, near the volume that zero-point motion gives it. It is stable throughout the zone in the learned potentials PET-OMAD, PET-MAD and PET-OMat, on structures that the potentials relaxed and DFT didn't.", "A separate calculation of its harmonic spectrum, by frozen waves, found no imaginary mode at its own wavevectors.", "The remaining notes are on the crystal's structure and ground state.", "Learned potentials relaxed some other structures of this formula and put them higher, and DFT didn't calculate them, so one may still be lower.", "At its size, the gap in r²SCAN is typically 20 to 40% too narrow, by our tests, and can be under half the real one."]}, "run_times": {"this_property": ["The learned potential PET-OMAD, relaxation, and quasi-harmonic phonons in supercells (20-atom unit cell): 1.9 min on 16 vCPUs (AMD EPYC).", "The learned potential PET-MAD, relaxation, and quasi-harmonic phonons in supercells (20-atom unit cell): 2.5 min on 16 vCPUs (AMD EPYC).", "The learned potential PET-OMat, relaxation, and quasi-harmonic phonons in supercells (20-atom unit cell): 2.4 min on 16 vCPUs (AMD EPYC).", "r²SCAN single point, 656 runs: from 6 s (20 atoms, 200 k-points) to 5.0 min (40 atoms, 100 k-points) on 16 vCPUs, summing to 13 h.", "Together these used 216 vCPU-hours."]}}